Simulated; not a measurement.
{"formula": "TeO2", "space_group": "C2/c", "property": "Raman spectrum", "method": {"name": "harmonic modes at Γ, from force constants by displacements in r²SCAN+rVV10, and Born charges and Raman tensors by perturbation theory in r²SCAN, with Placzek's formula for a powder's areas at 532 nm and 300 K, off resonance", "program": "The DFT code, with our own scripts for the modes, their symmetries and their areas", "known_error": "In our tests on 40 insulators, half of 110 measured Raman lines were met within 1.4%, and nine in ten within 7%; the line of largest area was the one that is measured strongest in 8 of 10 crystals (whose spectra we took from memory), and no efficiency was set against a measured one."}, "notes": ["Strongest means of largest area. Widths aren't calculated, and a narrow line may stand taller.", "Only a few kinds of bond are examined in naming a mode's motion, so it may also stretch others.", "The values leave out spin–orbit coupling.", "The remaining notes are on the crystal's structure and ground state.", "The gap in r²SCAN+rVV10 is typically 20 to 30% too narrow, by our tests."], "caution": "Some of these results are doubtful; see the notes after them.", "structure": {"cell": {"a": 7.236, "b": 4.925, "c": 5.256, "beta": 101}, "sites": [["Te", "4e", 0, 0.1785, 0.25], ["O", "8f", 0.1559, 0.0791, 0.6155]], "relaxed_in": "r²SCAN+rVV10", "starting_structure": "a calculated one from the Alexandria database"}, "values": {"lines_allowed_by_symmetry": 9, "strongest_line_cm-1": 230, "strongest_line_percent_of_area": 35, "strongest_line_efficiency_1e-9_per_cm_per_sr": 900, "total_efficiency_1e-9_per_cm_per_sr": 2600, "lines": [{"frequency_cm-1": 116, "symmetry": "Bg", "area_percent_of_strongest": 33, "kinetic_energy_and_motion": "Te 98%"}, {"frequency_cm-1": 189, "symmetry": "Ag", "area_percent_of_strongest": 7, "kinetic_energy_and_motion": "O 81%, Te 19%"}, {"frequency_cm-1": 210, "symmetry": "Bg", "area_percent_of_strongest": "<1", "kinetic_energy_and_motion": "O 90%"}, {"frequency_cm-1": 230, "symmetry": "Ag", "area_percent_of_strongest": 100, "kinetic_energy_and_motion": "Te 79%, O 21%"}, {"frequency_cm-1": 260, "symmetry": "Bg", "area_percent_of_strongest": 8, "kinetic_energy_and_motion": "Te 87%"}, {"frequency_cm-1": 509, "symmetry": "Ag", "area_percent_of_strongest": 8, "kinetic_energy_and_motion": "O 100%; stretches Te–O"}, {"frequency_cm-1": 522, "symmetry": "Bg", "area_percent_of_strongest": 1, "kinetic_energy_and_motion": "O 99%; stretches Te–O"}, {"frequency_cm-1": 661, "symmetry": "Bg", "area_percent_of_strongest": 36, "kinetic_energy_and_motion": "O 96%; stretches Te–O"}, {"frequency_cm-1": 699, "symmetry": "Ag", "area_percent_of_strongest": 94, "kinetic_energy_and_motion": "O 97%; stretches Te–O"}], "optical_modes_by_where_symmetry_allows_them": {"Raman": "4Ag + 5Bg", "infrared": "3Au + 3Bu"}, "mean_electronic_permittivity": 4.49}, "measured": ["Measured on TeO2 (alpha, tetragonal paratellurite, P41212): electronic permittivity 5.38 (single crystal, along c, 300 K, FT-IR reflectance)."], "ground_state": {"method": "r²SCAN+rVV10", "program": "dft", "energy_above_hull_meV_per_atom": 11, "magnetic_order": "none"}, "notes_on_the_results": {"notes": ["The line at 699 cm⁻¹ is 94% as strong as the strongest, so a small error could make them change places.", "In the vibration at 230 cm⁻¹, with the largest move of an atom taken as 0.1 Å, the first-order changes of length include +0.03 to +0.04 Å for Te–O (1.92 to 2.09 Å long).", "A separate calculation of its harmonic spectrum, by frozen waves, found no imaginary mode at its own wavevectors.", "The remaining notes are on the crystal's structure and ground state.", "The crystal lies 11 meV per atom above another structure of this formula, a measured one (COD 1530871) in space group P4_32_12, whose strongest bonds, judged by their lengths, form a three-dimensional network."]}, "run_times": {"this_property": ["r²SCAN+rVV10 finite-difference Γ-point phonons with their ground state (6 atoms, 128 k-points): 23 s on 16 vCPUs (AMD EPYC).", "r²SCAN DFPT permittivity and Born charges with their ground state (6 atoms, 128 k-points, further k-points of its own for the field's response): 8 s on 16 vCPUs (AMD EPYC).", "r²SCAN DFPT Raman tensors and χ⁽²⁾ with their ground state (6 atoms, 48 k-points, 294-point k-mesh for the density and further k-points of its own for the field's response): 64 s on 16 vCPUs (AMD EPYC).", "Together these used 25 vCPU-minutes."]}}